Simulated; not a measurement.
{"formula": "LaAu5Si2", "space_group": "Immm", "property": "band gap", "method": {"name": "HSE06, without phonons or spin–orbit coupling", "program": "dft", "known_error": "In our tests HSE06 closed several narrow gaps, of up to 0.3 eV, and an optical one of 0.75 eV. A zero can also be false where the real crystal has a lower symmetry."}, "values": {"band_gap_eV": 0.0, "band_gap_with_spin_orbit_eV": null}, "structure": {"cell": {"a": 4.334, "b": 7.145, "c": 10.016}, "sites": [["La", "2a", 0, 0, 0], ["Au", "2d", 0.5, 0, 0.5], ["Au", "8l", 0, 0.2002, 0.3535], ["Si", "4j", 0.5, 0, 0.2543]], "relaxed_in": "r²SCAN", "starting_structure": "a calculated one from the Alexandria database"}, "ground_state": {"method": "r²SCAN", "program": "dft", "energy_above_hull_meV_per_atom": 34, "band_gap_eV": 0.0, "band_gap_with_spin_orbit_eV": 0.0, "magnetic_order": "none"}, "notes_on_the_results": {"notes": ["HSE06 with spin–orbit coupling wasn't run, since so plain a metal would have no gap with it either."]}, "run_times": {"this_property": ["HSE06 single point with band energies (8 atoms, 128 k-points, bands at 7 k-points): 31 s on 16 vCPUs (AMD EPYC)."]}}